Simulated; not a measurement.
{"formula": "C17H10F5FeNO", "space_group": "P2_1", "property": "electric field gradients and quadrupole couplings", "method": {"name": "r²SCAN+rVV10", "program": "dft", "known_error": "In our tests on 74 crystals, 83 quadrupole couplings of various elements lay typically 10% from the measured ones, and within 25% four times in five, though small ones can be far off."}, "notes": ["The gradients are for atoms at rest. Vzz is the tensor's principal value of largest size. A coupling is the size of eQVzz/h, for the isotope's tabulated quadrupole moment Q (Stone, IAEA, INDC(NDS)-0833, 2021). A site's number counts its element's sites in the structure's order.", "Our tests had no ²H, and no ¹⁴N in a molecule. Where water or a CH₃, NH₃ or NH₄ group turns, a measured coupling is an average, and can be far smaller."], "caution": "The crystal's structure or ground state is in some doubt; see the notes after the results.", "values": {"sites": {"N": {"Vzz_1e21_V_per_m2": -8.13, "asymmetry": 0.26, "Vzz_axis": "at 54° to its shortest bond (to C)", "isotope": "14N", "quadrupole_coupling_size_MHz": 4.02, "highest_NQR_line_MHz": 3.27}, "H1": {"Vzz_1e21_V_per_m2": 3.01, "asymmetry": 0.06, "isotope": "2H", "quadrupole_coupling_size_MHz": 0.208, "highest_NQR_line_MHz": 0.159}, "H2": {"Vzz_1e21_V_per_m2": 2.95, "asymmetry": 0.05, "isotope": "2H", "quadrupole_coupling_size_MHz": 0.204, "highest_NQR_line_MHz": 0.156}, "H3": {"Vzz_1e21_V_per_m2": 2.96, "asymmetry": 0.06, "isotope": "2H", "quadrupole_coupling_size_MHz": 0.205, "highest_NQR_line_MHz": 0.157}, "H4": {"Vzz_1e21_V_per_m2": 3.1, "asymmetry": 0.17, "isotope": "2H", "quadrupole_coupling_size_MHz": 0.214, "highest_NQR_line_MHz": 0.17}, "H5": {"Vzz_1e21_V_per_m2": 2.97, "asymmetry": 0.06, "isotope": "2H", "quadrupole_coupling_size_MHz": 0.206, "highest_NQR_line_MHz": 0.157}, "H6": {"Vzz_1e21_V_per_m2": 3.01, "asymmetry": 0.05, "isotope": "2H", "quadrupole_coupling_size_MHz": 0.208, "highest_NQR_line_MHz": 0.159}, "H7": {"Vzz_1e21_V_per_m2": 2.95, "asymmetry": 0.06, "isotope": "2H", "quadrupole_coupling_size_MHz": 0.204, "highest_NQR_line_MHz": 0.156}, "H8": {"Vzz_1e21_V_per_m2": 3.03, "asymmetry": 0.06, "isotope": "2H", "quadrupole_coupling_size_MHz": 0.21, "highest_NQR_line_MHz": 0.16}, "H9": {"Vzz_1e21_V_per_m2": 3.04, "asymmetry": 0.05, "isotope": "2H", "quadrupole_coupling_size_MHz": 0.21, "highest_NQR_line_MHz": 0.16}, "H10": {"Vzz_1e21_V_per_m2": 2.65, "asymmetry": 0.06, "isotope": "2H", "quadrupole_coupling_size_MHz": 0.183, "highest_NQR_line_MHz": 0.14}, "Fe": {"Vzz_1e21_V_per_m2": 11.3, "asymmetry": 0.37}, "C1": {"Vzz_1e21_V_per_m2": -2.47, "asymmetry": 0.61}, "C2": {"Vzz_1e21_V_per_m2": 1.35, "asymmetry": 0.36}, "C3": {"Vzz_1e21_V_per_m2": 1.87, "asymmetry": 0.49}, "C4": {"Vzz_1e21_V_per_m2": 1.92, "asymmetry": 0.24}, "C5": {"Vzz_1e21_V_per_m2": 4.16, "asymmetry": 0.56}, "C6": {"Vzz_1e21_V_per_m2": 2.06, "asymmetry": 0.31}, "C7": {"Vzz_1e21_V_per_m2": 1.27, "asymmetry": 0.3}, "C8": {"Vzz_1e21_V_per_m2": 4.22, "asymmetry": 0.41}, "C9": {"Vzz_1e21_V_per_m2": -1.13, "asymmetry": 0.4}, "C10": {"Vzz_1e21_V_per_m2": 1.39, "asymmetry": 0.59}, "C11": {"Vzz_1e21_V_per_m2": 3.91, "asymmetry": 0.38}, "C12": {"Vzz_1e21_V_per_m2": 2.11, "asymmetry": 0.22}, "C13": {"Vzz_1e21_V_per_m2": 1.87, "asymmetry": 0.22}, "C14": {"Vzz_1e21_V_per_m2": 4.19, "asymmetry": 0.45}, "C15": {"Vzz_1e21_V_per_m2": 1.87, "asymmetry": 0.31}, "C16": {"Vzz_1e21_V_per_m2": 4.38, "asymmetry": 0.42}, "C17": {"Vzz_1e21_V_per_m2": 4.28, "asymmetry": 0.4}, "O": {"Vzz_1e21_V_per_m2": 15.0, "asymmetry": 0.79, "isotope": "17O", "quadrupole_coupling_size_MHz": 9.3, "highest_NQR_line_MHz": 2.54}, "F1": {"Vzz_1e21_V_per_m2": 28.6, "asymmetry": 0.15}, "F2": {"Vzz_1e21_V_per_m2": 29.3, "asymmetry": 0.12}, "F3": {"Vzz_1e21_V_per_m2": 29.2, "asymmetry": 0.11}, "F4": {"Vzz_1e21_V_per_m2": 28.4, "asymmetry": 0.16}, "F5": {"Vzz_1e21_V_per_m2": 29.1, "asymmetry": 0.14}}}, "structure": {"cell": {"a": 5.988, "b": 9.833, "c": 11.564, "beta": 93.67}, "sites": [["N", "2a", 0.1455, 0.0011, 0.253], ["H", "2a", 0.0549, 0.0549, 0.6515], ["H", "2a", -0.0479, 0.3757, 0.1725], ["H", "2a", 0.1124, 0.586, 0.9086], ["H", "2a", 0.1301, 0.4079, 0.7649], ["H", "2a", 0.2625, 0.1209, 0.9773], ["H", "2a", 0.3468, 0.6786, 0.3703], ["H", "2a", 0.3938, 0.0736, 0.7893], ["H", "2a", 0.4261, 0.7602, -0.0029], ["H", "2a", 0.3573, 0.3873, 0.0864], ["H", "2a", 0.4454, 0.9424, 0.1807], ["Fe", "2a", 0.1565, 0.6287, 0.1472], ["C", "2a", 0.0693, 0.2861, 0.8832], ["C", "2a", 0.1096, 0.1789, 0.9643], ["C", "2a", 0.0905, 0.6596, 0.976], ["C", "2a", 0.0865, 0.534, 0.298], ["C", "2a", 0.1023, 0.1485, 0.4127], ["C", "2a", 0.09, 0.4388, 0.2051], ["C", "2a", 0.158, 0.8317, 0.1102], ["C", "2a", 0.1671, 0.2531, 0.4876], ["C", "2a", 0.2342, 0.1031, 0.3243], ["C", "2a", 0.2566, 0.7513, 0.0226], ["C", "2a", 0.2655, 0.931, 0.1848], ["C", "2a", 0.3, 0.5982, 0.31], ["C", "2a", 0.3062, 0.4443, 0.1599], ["C", "2a", 0.3719, 0.3164, 0.4775], ["C", "2a", 0.4366, 0.5433, 0.2246], ["C", "2a", 0.437, 0.1728, 0.3151], ["C", "2a", 0.4945, 0.7764, 0.6099], ["O", "2a", 0.2165, 0.34, 0.8125], ["F", "2a", 0.0947, 0.5891, 0.5741], ["F", "2a", 0.0329, 0.2939, 0.5683], ["F", "2a", 0.3008, 0.8398, 0.6224], ["F", "2a", 0.429, 0.6439, 0.7701], ["F", "2a", 0.44, 0.415, 0.5502]], "relaxed_in": "r²SCAN+rVV10", "starting_structure": "a measured one from the Crystallography Open Database"}, "ground_state": {"method": "r²SCAN+rVV10", "program": "dft", "energy_above_hull_meV_per_atom": 418, "magnetic_order": "none"}, "notes_on_the_results": {"notes": ["By Löwdin's projections, N's p orbital along the axis of Vzz holds 1.57 electrons, and the two across it 1.19 each on average. These counts move charge from anions to cations, so they compare only between sites with like neighbours, and to about 0.03 electron. In our tests such counts followed large changes of a gradient, but not always those of about 10%.", "The remaining notes are on the crystal's structure and ground state.", "The crystal's relaxation moved far from the starting structure.", "Its volume ends 8% smaller than in the measured structure from which it began. The calculation leaves out thermal and zero-point expansion.", "In our tests on crystals of molecules, so narrow a gap in r²SCAN+rVV10 was typically 40 to 50% narrower than HSE06's."]}, "run_times": {"this_property": ["r²SCAN+rVV10 single point with electric field gradients (70 atoms, 60 k-points): 57 s on 16 vCPUs (Intel Xeon).", "r²SCAN+rVV10 single point (70 atoms, 60 k-points): 56 s on 16 vCPUs (AMD EPYC).", "Together these used 30 vCPU-minutes."]}}